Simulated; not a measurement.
{"formula": "KTaO3", "space_group": "Pm-3m", "property": "relaxed structure and ground state", "method": {"name": "MS2", "program": "VASP 6.6.1", "in_general": "The crystal is relaxed with density functional theory in VASP, a plane-wave PAW code, using MS2, a meta-GGA functional, with spin. DFT starts from a learned potential's guess (PET-MAD or PET-OMat) where that lies near the starting structure, and from the starting structure too where the guess goes far. A few collinear magnetic orders are tried wherever a moment survives, and the relaxation keeps the starting symmetry unless such an order lowers it. All this is at 0 K, for perfectly ordered crystals, without zero-point energy, spin–orbit coupling, a Hubbard U or long-range dispersion forces. VASP gives the energies, forces and stresses, and our own optimiser moves the atoms and the cell, with the stress corrected for the finite cutoff. In our tests, runs on one structure settled in states up to 0.17 eV per atom apart, and volumes were up to 8% too small."}, "values": {"volume_Å3_per_atom": 12.67, "density_g_per_cm3": 7.03, "formation_energy_eV_per_atom": -2.715, "band_gap_eV": 2.39, "least_direct_gap_eV": 3.04, "magnetic_order": "none"}, "structure": {"cell": {"a": 3.986}, "sites": [["K", "1a", 0, 0, 0], ["Ta", "1b", 0.5, 0.5, 0.5], ["O", "3c", 0, 0.5, 0.5]], "relaxed_in": "MS2", "starting_structure": "a measured one from the Crystallography Open Database", "before_relaxation": {"space_group": "Pm-3m", "cell": {"a": 3.988}, "sites": [["K", "1a", 0, 0, 0], ["Ta", "1b", 0.5, 0.5, 0.5], ["O", "3c", 0, 0.5, 0.5]]}}, "measured": ["Measured at 298 K: a = 3.988 Å (Zhurova et al., Acta Crystallographica B, 2000; COD 2102087). The relaxed volume is 0.1% smaller."], "notes_on_the_results": {"notes": ["Relaxed KTaO₃: space group Pm-3m, 5 atoms in the primitive cell, 12.67 Å³ per atom, 7.03 g/cm³", "Neighbours: K has 12 O at 2.82 Å [KO₁₂ cuboctahedron]. Ta has 6 O at 1.99 Å [TaO₆ octahedron]. O has 2 Ta at 1.99 Å (180° apart) and 4 K at 2.82 Å. The shortest K–Ta distance is 3.45 Å, K–K 3.99 Å and Ta–Ta 3.99 Å.", "Formation energy: −2.715 eV per atom, from bcc K (space group Im-3m), bcc Ta (space group Im-3m) and O₂ molecules.", "Magnetism: no moments survive from a start with parallel spins.", "Band gap (MS2): 2.39 eV, indirect, from R to Γ. The least direct gap is 3.04 eV, at Γ."]}, "run_times": {"this_calculation": ["VASP, MS2 single point, 2 runs (5 atoms): 36 s (500 k-points) and 37 s (5×5×5 k-mesh, spin-polarised, light settings) on 4 vCPUs.", "The learned potential PET-OMat, finite-difference Hessian to precondition DFT's relaxation (5 atoms): 10 s on 4 vCPUs (AMD EPYC).", "VASP, MS2 relaxation (5 atoms, 5×5×5 k-mesh, 3 steps): 84 s on 4 vCPUs (AMD EPYC).", "VASP, MS2 single point with band energies (5 atoms, 128 k-points, bands at 49 k-points): 75 s on 4 vCPUs (Intel Xeon).", "Together these used 16 vCPU-minutes."]}}